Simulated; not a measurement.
{"formula": "Rb3CaCd2F9", "space_group": "P-3m1", "property": "orbital make-up of the electronic states", "method": {"name": "r²SCAN, with Löwdin's projections of the states", "program": "our DFT code", "known_error": "In our tests on 61 crystals, our DFT code and VASP agreed within 0.05 eV on a centre and 1 point on a share nine times in ten, but another choice of orbitals often changes a share by 10 to 60% of itself, and typically moves a centre by 0.1 eV, or by 0.3 for an early metal's d and 0.7 for a metal's p."}, "notes": ["Our DFT code projects the states on free atoms' orbitals, made orthogonal by Löwdin's method, and our own script averages over energy, so counts and shares are approximate.", "A shell's centre is the mean energy of the middle 80% of its filled states, over all its element's atoms, and its marks are the means around their 10% and 90% points. Its count includes its share of the bonds, so a formally empty shell has one too.", "What a shell has below the lowest energy that is counted, as in the 2s bands of N, O and F, is left out, so its count can be short.", "In our tests against measurement (in arXiv:1505.05245 and arXiv:2007.11150), r²SCAN put the d states of Zn and Cd 1.6 to 3.2 eV too high.", "Energies are from the valence-band top, and states are counted down to −12 eV, or −17 for Rb 4p and Cd 4d. A shell may have gaps between its marks, so its centre is a mean and needn't be a level. Weight in a distant band can pull a mark far out, and the centre too.", "The shares of the highest filled and the lowest empty state are means over any states that are degenerate with them. Those within 0.3 eV can differ, since a flatter band nearby can outweigh that state.", "The empty d shell of Ca is projected on for the shares, and not for the counts.", "The d shell of Ca is wide enough to take in part of the neighbours' states, so its weight in the filled states can be too high.", "These states are calculated without spin–orbit coupling, which would split Rb 4p.", "The remaining notes are on the crystal's structure and ground state.", "The gap of a halide in r²SCAN is typically 25 to 35% too narrow, by our tests."], "caution": "Some of these results are doubtful; see the notes after them.", "structure": {"cell": {"a": 6.258, "c": 7.669}, "sites": [["Rb", "1a", 0, 0, 0], ["Rb", "2d", "1/3", "2/3", 0.3276], ["Ca", "1b", 0, 0, 0.5], ["Cd", "2d", "1/3", "2/3", 0.8326], ["F", "3e", 0.5, 0, 0], ["F", "6i", 0.1666, 0.8334, 0.6676]], "relaxed_in": "r²SCAN", "starting_structure": "a calculated one from the Alexandria database"}, "values": {"filled_shells": {"Rb 4p": {"electrons_per_atom": 6.0, "centre_eV": -7.88, "lower_mark_eV": -8.0, "upper_mark_eV": -7.8}, "Cd 4d": {"electrons_per_atom": 9.9, "centre_eV": -4.8, "lower_mark_eV": -5.6, "upper_mark_eV": -2.2}, "F 2p": {"electrons_per_atom": 5.8, "centre_eV": -1.61, "lower_mark_eV": -3.4, "upper_mark_eV": -0.9}}, "shares_within_0.3_eV_of_the_valence_band_top_percent": {"F 2p": 74, "Cd 4d": 24, "Ca 3d": 1, "the rest": 1}, "shares_within_0.3_eV_of_the_conduction_band_bottom_percent": {"F 2p": 5, "the rest": 95}, "shares_of_the_highest_filled_state_percent": {"F 2p": 75, "Cd 4d": 24, "the rest": 1}, "shares_of_the_lowest_empty_state_percent": {"F 2p": 4, "the rest": 96}}, "ground_state": {"method": "r²SCAN", "program": "our DFT code", "energy_above_hull_meV_per_atom": 0, "magnetic_order": "none"}, "notes_on_the_results": {"notes": ["The highest energy at which Rb 4p holds most of the states is −7.75 eV, and the next band begins 2.00 eV above that.", "The rest of the states lies in shells that aren't named, such as most elements' outer s, or in no orbital, as between the atoms. At the conduction-band bottom it is so large that the named shells are a poor description. Most metals' empty p shells aren't projected on, so their neighbours' counts and shares take in part of that weight."]}, "run_times": {"this_property": ["Our DFT code, r²SCAN single point with density of states, 2 runs (15 atoms, 100 k-points, 800-point k-mesh for the density of states): 8 s each on 16 vCPUs (AMD EPYC).", "Of these, the runs added for the analysis of the shells (methods run: r²SCAN) used 2.1 vCPU-minutes.", "Of these, the runs added for the analysis of the band edges (methods run: r²SCAN) used 2.1 vCPU-minutes.", "A calculation may also rest on runs that weren't added for it."]}}